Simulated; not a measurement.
{"formula": "Eu2Co2O2SeS", "space_group": "P3m1", "property": "orbital make-up of the electronic states", "method": {"name": "r²SCAN, with Löwdin's projections of the states", "program": "our DFT code", "known_error": "In our tests on 61 crystals, our DFT code and VASP agreed within 0.05 eV on a centre and 1 point on a share nine times in ten, but another choice of orbitals often changes a share by 10 to 60% of itself, and typically moves a centre by 0.1 eV, or by 0.3 for an early metal's d and 0.7 for a metal's p."}, "notes": ["Our DFT code projects the states on free atoms' orbitals, made orthogonal by Löwdin's method, and our own script averages over energy, so counts and shares are approximate.", "A shell's centre is the mean energy of the middle 80% of its filled states, over all its element's atoms, and its marks are the means around their 10% and 90% points. Its count includes its share of the bonds, so a formally empty shell has one too.", "What a shell has below the lowest energy that is counted, as in the 2s bands of N, O and F, is left out, so its count can be short.", "Energies are from the Fermi level, and states are counted down to −12 eV. A shell may have gaps between its marks, so its centre is a mean and needn't be a level. Weight in a distant band can pull a mark far out, and the centre too.", "Densities of states are of both spins, and are converged to about 5%, except beside narrow peaks and in dips. Those at the Fermi level are averaged over about 0.1 eV, so beside a steep edge they take in its tail.", "The rest of the states lies in shells that aren't named, such as most elements' outer s, or in no orbital, as between the atoms. Most metals' empty p shells aren't projected on, so their neighbours' counts and shares take in part of that weight.", "The d shell of Eu is wide enough to take in part of the neighbours' states, so its weight in the filled states and at the Fermi level can be too high.", "These states are calculated without spin–orbit coupling, which would split Eu 4f and Se 4p.", "The remaining notes are on the crystal's structure and ground state.", "r²SCAN can make the volume of a compound of divalent Eu 5% too small.", "r²SCAN can give a metal moments that are too large, or that the real one lacks, and can choose the wrong order.", "r²SCAN puts the magnetic metals Cr, Fe and Co too low in energy beside many of their compounds, so this crystal's energy above the hull may be too high."], "caution": "Some of these results are doubtful; see the notes after them.", "values": {"filled_shells": {"Eu 5d": {"electrons_per_atom": 1.2, "centre_eV": -4.37, "lower_mark_eV": -6.0, "upper_mark_eV": -1.3}, "Eu 4f": {"electrons_per_atom": 6.7, "centre_eV": -0.37, "lower_mark_eV": -0.6, "upper_mark_eV": -0.2}, "Co 3d": {"electrons_per_atom": 7.5, "centre_eV": -2.92, "lower_mark_eV": -5.4, "upper_mark_eV": -1.1}, "O 2p": {"electrons_per_atom": 4.9, "centre_eV": -4.69, "lower_mark_eV": -5.9, "upper_mark_eV": -2.6}, "Se 4p": {"electrons_per_atom": 4.8, "centre_eV": -4.09, "lower_mark_eV": -5.8, "upper_mark_eV": -1.6}, "S 3p": {"electrons_per_atom": 4.8, "centre_eV": -4.54, "lower_mark_eV": -6.1, "upper_mark_eV": -2.0}}, "states_at_the_fermi_level_per_eV_per_atom": 0.36, "mean_states_per_eV_per_atom_in_ranges_from_the_fermi_level": {"−1.5 to 0 eV": 1.56, "−0.3 to 0 eV": 1.83, "0 to 0.3 eV": 0.2, "0 to 1.5 eV": 0.44}, "shares_at_the_fermi_level_percent": {"Eu 4f": 84, "Co 3d": 9, "Eu 5d": 3, "O 2p": 2, "Se 4p": 1, "S 3p": 1, "the rest": 2}, "states_at_the_fermi_level_per_eV_per_atom_of_its_element": {"Eu 5d": 0.036, "Eu 4f": 1.2, "Co 3d": 0.13, "O 2p": 0.027, "Se 4p": 0.016, "S 3p": 0.016}}, "structure": {"cell": {"a": 3.908, "c": 10.864}, "sites": [["Eu", "1a", 0, 0, 0], ["Eu", "1b", "1/3", "2/3", 0.4848], ["Co", "1c", "2/3", "1/3", 0.2534], ["Co", "1c", "2/3", "1/3", 0.7668], ["O", "1c", "2/3", "1/3", 0.4265], ["O", "1c", "2/3", "1/3", 0.939], ["Se", "1a", 0, 0, 0.6869], ["S", "1b", "1/3", "2/3", 0.1896]], "relaxed_in": "r²SCAN", "starting_structure": "a calculated one from the Open Quantum Materials Database"}, "ground_state": {"method": "r²SCAN", "program": "our DFT code", "energy_above_hull_meV_per_atom": 7, "magnetic_order": "ferrimagnetic"}, "notes_on_the_results": {"notes": ["Averaged over about 0.1 eV, the curve that gives the ranges' means has 0.570 at its own Fermi level, so the figures at the Fermi level depend much on how the states are smeared and sampled.", "Within 1.5 eV of the Fermi level the density of states, per eV and atom and averaged over about 0.1 eV, is highest (5.07) at −0.40 eV. It stays above half of that from −0.53 to −0.23 eV. Within 1.5 eV of the Fermi level it is lowest (0.051) at −0.80 eV.", "The remaining notes are on the crystal's structure and ground state.", "r²SCAN puts europium's filled 4f states too high, which often closes a gap, and then makes its magnetic order unreliable. In that functional the crystal's electrons nearly fill whole bands, so the real one may well be a semiconductor."]}, "run_times": {"this_property": ["Our DFT code, r²SCAN single point with density of states (8 atoms, 484 k-points, 2,166-point k-mesh for the density of states, spin-polarised): 2.4 min on 16 vCPUs (Intel Xeon)."]}}